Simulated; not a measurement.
{"title": "On β-ZrF₄(-111), one Zr atom takes 2 hfac in exchange for the surface's halide", "sort": "ligand exchange", "process": "A model of a step in thermal atomic layer etching. Materials and reagents are varied systematically, so this pair needn't be a known or workable etch.", "surface": "β-ZrF₄(-111). The reacting atom is one of the top Zr atoms, chosen for its low coordination. It starts with 6 F as neighbours, of which 1 F is terminal.", "notation": "Each energy is that of its equation's right side less the left, so it's negative where energy is released. What isn't in square brackets is a gas. hfac is hexafluoroacetylacetonate.", "series": [{"series": "On fluorides and fluorinated surfaces, a metal atom takes 2 hfac in exchange for the surface's halide", "what_changes": "the surface", "here": "β-ZrF₄(-111)"}, {"series": "On surfaces of ZrF₄, a metal atom takes 2 hfac in exchange for the surface's halide", "what_changes": "the face or the site", "here": "β-ZrF₄(-111)"}, {"series": "On β-ZrF₄(-111), one Zr atom takes 2 of an anionic ligand in exchange for the surface's halide", "what_changes": "the ligand", "here": "hfac"}, {"series": "On β-ZrF₄(-111), one Zr atom takes one hfac after another", "what_changes": "their number", "here": 2}], "method": {"slab": "The slab was cut from the crystal, at r²SCAN+rVV10's lattice, as a stoichiometric and nonpolar one whose ending the learned potential PET-MAD chose. Both its sides were relaxed in r²SCAN+rVV10 before its lowest atoms were held. For this record DFT relaxed all but the 40 held atoms of the slab's 135 (Zr₂₇F₁₀₈), in a periodic cell of 12.59 by 15.35 Å at 112° (1.80 nm²) that is 30 Å high.", "dft": "Plane-wave PAW DFT in our DFT code, with a cutoff of 570 eV (around which the plane waves fade out), the Γ point alone, Gaussian smearing of 0.02 eV and a dipole correction. Each gas is one molecule in a box, at the same cutoff. Structures were converged on r²SCAN+rVV10's own forces, to 0.03 eV/Å unless a doubt says otherwise, by our optimiser, in which a learned potential only chooses the next point. Each energy is then a single point with a search for lower electronic states, magnetic ones included. The values in HSE06-D3(BJ), rev-vdW-DF2, RPBE and ωB97M-V are such single points on r²SCAN+rVV10's structures, and not those methods' own minima or saddles. RPBE has no dispersion term, so can put a state that dispersion binds, as it does a large adsorbed molecule, far too high.", "search": "Each changed surface was searched with the potential PET-MAD-S 1.6, learned from r²SCAN without spin, with D3(BJ) added, in 144 to 480 relaxations from random starts, short hot dynamics, ligands placed anew and hops of anions. Only forms in which every ligand is whole and bonded to the reacting atom, and no other metal atom has moved by over 1.6 Å, were counted. Those counts include a deeper search, from new starts and with more moves of anions, for the surface with 2 hfac on its Zr atom and 2 F fewer and the surface without its Zr atom and 4 F. The vacancy was also searched without the limit on moves, which gained 0.1 eV at most. Molecules' shapes and spins were searched with the learned potential OrbMol-v2. DFT relaxed the lowest one or few of each, and its own lowest is given. A lower form may exist.", "crystal": "The bulk crystal is ZrF₄ in the space group C2/c, relaxed in r²SCAN+rVV10, with a 3×3×4 mesh of k-points."}, "known_errors": ["This sort missed our check against the temperatures at which chlorosilanes and TiCl₄ begin to etch fluoride powders, which tests only an order. Over 17 cases, the energy of an atom's whole removal from one flat face in r²SCAN+rVV10 put 28 of 38 like pairs (74%) in the measured order, where the mark was 75% and chance gives 50%. Those cases rest on seven slabs, and no other ligand or sort of surface was tested.", "A search with twice the effort and another seed led DFT to a form of one of the changed surfaces over 0.1 eV lower in 11 of 46 repeated cases (by up to 1.33 eV). Those repeats were made without any deeper search. On halides, slabs with 1.5 to 2.1 times the atoms changed 12 cases' energies by 0.076 eV on average (2.1% of their mean size), and by at most 0.22. VASP, on the same structures and where it found the same total moments, changed 26 cases' energies by 0.035 eV on average (1.3% of their mean size), and by at most 0.18. A finer k-mesh changed 24 cases' energies by 0.007 eV on average (0.2% of their mean size), and by at most 0.08.", "With two or more ligands on the atom, one search alone can miss a far lower form. ", "Molecules and crystals passed our check of the changes between like cases, against measured or tabulated enthalpies, which include the vibrations that these energies lack. r²SCAN+rVV10's mean errors, with their shares of the enthalpies' mean size, were 0.17 eV (5%) for 19 sublimations of halides, 0.10 eV (9%) for 13 gaseous dimers and adducts, 0.31 eV (33%) for 9 gas reactions that each exchange two to four F for Cl (half of it from InF₃ alone) and 0.33 eV (35%) for 4 reactions that form gaseous acetylacetonates. In the first two groups its values mostly lie above the enthalpies. On r²SCAN+rVV10's structures the four shares were 4, 8, 50 and 52% in HSE06-D3(BJ); 11, 10, 39 and 46% in rev-vdW-DF2; 43, 42, 41 and 53% in RPBE; 4, 5, 35 and 24% in ωB97M-V.", "Energies are electronic ones, extrapolated to no smearing, with no zero-point, thermal or entropy terms and no spin–orbit coupling. They hold for this slab and coverage, and the slab's size wasn't varied for this case.", "These are differences between minima. No barrier was calculated, nor any decomposition of the ligands, and each gas is the one written molecule, though some would condense or form larger ones."], "values": [{"quantity": "energy to take up the last ligand from its acid", "definition": "[the surface with 1 hfac on its Zr atom and 1 F fewer] + Hhfac → [the surface with 2 hfac on its Zr atom and 2 F fewer] + HF", "eV": {"r²SCAN+rVV10": 0.12, "HSE06-D3(BJ)": 0.13, "rev-vdW-DF2": 0.18, "RPBE": 1.02, "ωB97M-V": 0.1}, "agreement": "The 4 methods with dispersion agree on the sign, and span 0.08 eV, or 67% of r²SCAN+rVV10's value. RPBE, without dispersion, has the same sign as r²SCAN+rVV10."}, {"quantity": "energy for the atom to leave with its ligands", "definition": "[the surface with 2 hfac on its Zr atom and 2 F fewer] → [the surface without its Zr atom and 4 F] + ZrF₂(hfac)₂", "eV": {"r²SCAN+rVV10": 2.35, "HSE06-D3(BJ)": 2.11, "rev-vdW-DF2": 1.61, "RPBE": -0.73, "ωB97M-V": 2.31}, "agreement": "The 4 methods with dispersion agree on the sign, and span 0.74 eV, or 31% of r²SCAN+rVV10's value. RPBE, without dispersion, has the opposite sign to r²SCAN+rVV10."}, {"quantity": "energy for the atom to leave as its plain halide", "definition": "[the starting surface] → [the surface without its Zr atom and 4 F] + ZrF₄", "eV": {"r²SCAN+rVV10": 2.75, "HSE06-D3(BJ)": 2.41, "rev-vdW-DF2": 2.02, "RPBE": 0.52, "ωB97M-V": 2.74}, "agreement": "The 4 methods with dispersion agree on the sign, and span 0.73 eV, or 27% of r²SCAN+rVV10's value. RPBE, without dispersion, has the same sign as r²SCAN+rVV10."}, {"quantity": "energy of the whole removal from this site", "definition": "[the starting surface] + 2 Hhfac → [the surface without its Zr atom and 4 F] + ZrF₂(hfac)₂ + 2 HF", "eV": {"r²SCAN+rVV10": 2.33, "HSE06-D3(BJ)": 2.07, "rev-vdW-DF2": 1.81, "RPBE": 0.94, "ωB97M-V": 2.23}, "agreement": "The 4 methods with dispersion agree on the sign, and span 0.52 eV, or 22% of r²SCAN+rVV10's value. RPBE, without dispersion, has the same sign as r²SCAN+rVV10."}, {"quantity": "energy of the whole removal from the bulk crystal", "definition": "[one Zr atom's share of the bulk crystal] + 2 Hhfac → ZrF₂(hfac)₂ + 2 HF", "eV": {"r²SCAN+rVV10": 2.17, "HSE06-D3(BJ)": 1.94, "rev-vdW-DF2": 1.68, "RPBE": 0.8, "ωB97M-V": 2.11}, "agreement": "The 4 methods with dispersion agree on the sign, and span 0.49 eV, or 23% of r²SCAN+rVV10's value. RPBE, without dispersion, has the same sign as r²SCAN+rVV10."}], "states": {"about": "All of these are r²SCAN+rVV10's, unless a key names another method. An atom's number is its place in the cell, and a bonded neighbour is any atom within about 1.3 times the sum of the covalent radii. A slab's gap and edges are those of the whole thin slab at its k-points, surface states and underside included, so they aren't the material's own. Where a molecule has no bound empty level, its LUMO is a state of its box. The dipole is the whole cell's, and is positive where its positive end is on top. Numbers differ from state to state. Positions are those of the reacting atom, its ligands and their bonded neighbours, or of the atoms around a vacancy, with the vacuum along +z.", "each": [{"state": "the starting surface", "formula": "Zr₂₇F₁₀₈", "bonded_neighbours_Å": {"Zr17": "F112 1.88, F49 1.99, F70 2.06, F61 2.09, F73 2.10, F77 2.11"}, "bonds_that_tie_it_to_the_surface_Å": {"Zr17": [1.99, 2.06, 2.09, 2.1, 2.11]}, "bader_charges_e": {"Zr17": 2.89}, "gap_eV": {"r²SCAN+rVV10": 5.53, "HSE06-D3(BJ)": 7.02}, "band_edges_from_the_vacuum_eV": {"r²SCAN+rVV10": {"highest_filled": -10.1, "lowest_empty": -4.57}, "HSE06-D3(BJ)": {"highest_filled": -11.23, "lowest_empty": -4.21}}, "dipole_e_Å": 0.5, "positions_Å": "Zr17 1.14 2.70 14.74; F49 -0.49 1.56 14.67; F61 -0.09 4.36 14.44; F70 2.49 1.14 14.52; F73 2.74 4.02 14.41; F77 0.91 2.79 12.64; F112 1.22 2.90 16.60"}, {"state": "the surface with 1 hfac on its Zr atom and 1 F fewer", "formula": "Zr₂₇C₅HO₂F₁₁₃", "other_starts_relaxed_by_dft_lie_higher_by_eV": [0.0, 0.02, 0.03], "bonded_neighbours_Å": {"Zr17": "F49 1.92, F77 2.12, F73 2.13, F70 2.13, F61 2.14, O147 2.14, O135 2.16"}, "bonds_that_tie_it_to_the_surface_Å": {"Zr17": [2.12, 2.13, 2.13, 2.14]}, "ligands'_bonds_to_metal_atoms_Å": ["hfac: O135–Zr17 2.16, O147–Zr17 2.14"], "rise_from_its_starting_place_Å": 0.11, "bader_charges_e": {"Zr17": 2.87, "O135": -1.21, "O147": -1.21, "sum over the ligands": -0.65}, "gap_eV": {"r²SCAN+rVV10": 3.51, "HSE06-D3(BJ)": 4.37}, "dipole_e_Å": 0.92}, {"state": "the surface with 2 hfac on its Zr atom and 2 F fewer", "formula": "Zr₂₇C₁₀H₂O₄F₁₁₈", "other_starts_relaxed_by_dft_lie_higher_by_eV": [0.08, 0.11, 0.16], "bonded_neighbours_Å": {"Zr17": "F77 1.99, F73 2.13, F111 2.14, O146 2.11, O160 2.15, O134 2.16, O148 2.18"}, "bonds_that_tie_it_to_the_surface_Å": {"Zr17": [1.99, 2.13, 2.14]}, "ligands'_bonds_to_metal_atoms_Å": ["hfac: O134–Zr17 2.16, O146–Zr17 2.11", "hfac: O148–Zr17 2.18, O160–Zr17 2.15"], "rise_from_its_starting_place_Å": 0.65, "bader_charges_e": {"Zr17": 2.83, "O134": -1.19, "O146": -1.21, "O148": -1.19, "O160": -1.2, "sum over the ligands": -1.29}, "gap_eV": {"r²SCAN+rVV10": 3.23, "HSE06-D3(BJ)": 4.08}, "band_edges_from_the_vacuum_eV": {"r²SCAN+rVV10": {"highest_filled": -7.64, "lowest_empty": -4.41}, "HSE06-D3(BJ)": {"highest_filled": -8.15, "lowest_empty": -4.07}}, "dipole_e_Å": 0.91, "positions_Å": "Zr17 1.09 3.23 15.39; F73 2.75 4.19 14.45; F77 0.72 2.55 13.55; F111 -0.19 4.70 14.50; O134 0.56 1.22 15.94; C135 1.01 0.40 16.78; C136 0.17 -0.85 17.07; F137 0.91 -1.96 16.96; F138 -0.89 -0.96 16.28; F139 -0.27 -0.78 18.34; C140 2.19 0.54 17.52; C141 2.93 1.70 17.42; C142 4.30 1.81 18.08; F143 4.55 0.77 18.89; F144 4.41 2.93 18.78; F145 5.24 1.82 17.12; O146 2.60 2.75 16.78; H147 2.52 -0.26 18.15; O148 1.30 5.10 16.49; C149 0.45 5.87 17.01; C150 0.96 7.31 17.22; F151 2.04 7.32 17.98; F152 1.27 7.83 16.01; F153 0.03 8.10 17.77; C154 -0.85 5.54 17.39; C155 -1.27 4.22 17.24; C156 -2.64 3.81 17.82; F157 -3.59 3.96 16.88; F158 -2.97 4.59 18.86; F159 -2.62 2.55 18.22; O160 -0.62 3.29 16.68; H161 -1.48 6.26 17.87"}, {"state": "Hhfac", "formula": "C₅H₂O₂F₆", "bonded_neighbours_Å": {"H1": "O14 1.01"}, "bader_charges_e": {"H1": 0.65, "O14": -1.16}}, {"state": "HF", "formula": "HF", "bonded_neighbours_Å": {"H1": "F2 0.92"}, "bader_charges_e": {"H1": 0.72, "F2": -0.72}}, {"state": "the surface without its Zr atom and 4 F", "formula": "Zr₂₆F₁₀₄", "other_starts_relaxed_by_dft_lie_higher_by_eV": [0.15, 0.15, 0.18, 0.33], "bonded_neighbours_Å": {"F58": "Zr11 1.89", "F73": "Zr9 2.07, Zr12 2.27", "F67": "Zr14 1.88", "F107": "Zr10 1.88", "Zr11": "F58 1.89, F71 2.02, F105 2.02, F70 2.05, F44 2.08, F59 2.09", "Zr10": "F107 1.88, F55 2.07, F75 2.08, F56 2.09, F57 2.11, F52 2.13, F110 2.28", "Zr5": "F113 1.87, F95 1.99, F102 2.05, F40 2.07, F38 2.07, F94 2.14", "Zr12": "8 F at 2.07 to 2.27"}, "gap_eV": {"r²SCAN+rVV10": 5.57, "HSE06-D3(BJ)": 7.06}, "dipole_e_Å": 0.59, "positions_Å": "Zr5 -2.68 0.66 13.76; Zr10 4.08 5.87 13.94; Zr11 -1.80 5.21 13.11; Zr12 3.36 3.15 10.77; F58 -1.34 3.99 14.48; F67 3.82 1.12 14.95; F73 1.38 3.25 11.87; F107 3.25 5.22 15.50"}, {"state": "ZrF₂(hfac)₂", "formula": "ZrC₁₀H₂O₄F₁₄", "bonded_neighbours_Å": {"Zr1": "F3 1.90, F2 1.90, O16 2.12, O18 2.12, O4 2.22, O30 2.22"}, "bader_charges_e": {"Zr1": 2.78, "F2": -0.69, "F3": -0.69, "O4": -1.22, "O16": -1.22, "O18": -1.22, "O30": -1.22}, "homo_lumo_gap_eV": {"r²SCAN+rVV10": 3.31, "HSE06-D3(BJ)": 4.14}, "positions_Å": "Zr1 11.01 10.94 8.13; F2 10.39 11.40 6.39; F3 12.82 10.41 7.86; O4 8.96 11.22 8.95; C5 8.18 10.42 9.53; C6 7.02 11.11 10.26; F7 7.51 11.89 11.23; F8 6.18 10.23 10.82; F9 6.33 11.87 9.41; C10 8.29 9.03 9.57; C11 9.33 8.39 8.90; C12 9.39 6.86 8.86; F13 9.35 6.44 7.59; F14 8.37 6.30 9.52; F15 10.53 6.44 9.41; O16 10.29 8.95 8.29; H17 7.55 8.44 10.07; O18 11.27 12.94 8.75; C19 11.21 13.55 9.86; C20 11.26 15.08 9.71; F21 10.25 15.50 8.96; F22 12.41 15.44 9.12; F23 11.19 15.70 10.90; C24 11.11 12.98 11.11; C25 11.15 11.59 11.25; C26 11.05 10.97 12.66; F27 10.99 11.89 13.62; F28 12.10 10.18 12.89; F29 9.94 10.22 12.72; O30 11.26 10.75 10.33; H31 11.04 13.61 11.98"}, {"state": "ZrF₄", "formula": "ZrF₄", "bonded_neighbours_Å": {"Zr1": "F5 1.90, F3 1.90, F2 1.90, F4 1.90"}, "bader_charges_e": {"Zr1": 2.75, "F5": -0.69}}]}, "run_times": ["r²SCAN+rVV10 relaxation in our DFT code, with the learned potential PET-MAD choosing the steps, 19 runs (130 to 161 atoms): 48 to 413 s each on 16 vCPUs (AMD EPYC, Intel Xeon).", "r²SCAN+rVV10 single point in our DFT code, with a search for lower electronic states, 19 runs (130 to 161 atoms): 89 to 960 s each on 16 vCPUs (AMD EPYC, AMD EPYC 9755, Intel Xeon).", "search for low forms with the learned potential PET-MAD and D3(BJ), 7 runs (130 to 161 atoms): 2,089 to 3,996 s each on 16 vCPUs (AMD EPYC, Intel Xeon).", "search for low forms with the learned potential PET-MAD and D3(BJ) (135 atoms): 2,997 s on 32 vCPUs (AMD EPYC).", "rev-vdW-DF2 single point in our DFT code, with a search for lower electronic states, 5 runs (130 to 161 atoms): 48 to 299 s each on 16 vCPUs (AMD EPYC, Intel Xeon).", "RPBE single point in our DFT code, with a search for lower electronic states, 5 runs (130 to 161 atoms): 39 to 408 s each on 16 vCPUs (AMD EPYC, AMD EPYC 9755).", "HSE06-D3(BJ) single point in our DFT code, with a search for lower electronic states, 3 runs (130 to 135 atoms): 20 to 23 s each on one H200.", "ωB97M-V single point in our DFT code, with a search for lower electronic states (135 atoms): 58 s on one H100.", "HSE06-D3(BJ) single point in our DFT code, with a search for lower electronic states, 2 runs (148 to 161 atoms): 815 to 1,588 s each on 16 vCPUs (AMD EPYC 9755, Intel Xeon).", "a run of our DFT code that needed more memory, 2 runs (148 to 161 atoms): 1,684 to 2,185 s each on 16 vCPUs (AMD EPYC 9755, Intel Xeon).", "ωB97M-V single point in our DFT code, with a search for lower electronic states, 2 runs (148 to 161 atoms): 1,471 to 2,051 s each on 32 vCPUs (AMD EPYC, Intel Xeon).", "search for a molecule's low forms with the learned potential OrbMol-v2, 4 runs (2 to 31 atoms): 13 to 507 s each on 8 vCPUs (AMD EPYC, Intel Xeon).", "r²SCAN+rVV10 relaxation of a molecule in our DFT code, with the learned potential OrbMol-v2 choosing the steps, 4 runs (2 to 31 atoms): 12 to 50 s each on 16 vCPUs (AMD EPYC).", "r²SCAN+rVV10 single point of a molecule in our DFT code, with a search for lower electronic states, 2 runs (15 to 31 atoms): 29 to 82 s each on 16 vCPUs (AMD EPYC).", "rev-vdW-DF2 single point of a molecule in our DFT code, with a search for lower electronic states, 2 runs (15 to 31 atoms): 20 to 40 s each on 16 vCPUs (AMD EPYC).", "RPBE single point of a molecule in our DFT code, with a search for lower electronic states, 2 runs (15 to 31 atoms): 13 to 26 s each on 16 vCPUs (AMD EPYC).", "HSE06-D3(BJ) single point of a molecule in our DFT code, with a search for lower electronic states, 2 runs (5 to 15 atoms): 12 to 19 s each on one H200.", "ωB97M-V single point of a molecule in our DFT code, with a search for lower electronic states, 2 runs (5 to 15 atoms): 14 to 22 s each on one H200.", "r²SCAN+rVV10 single point of a molecule in our DFT code, with a search for lower electronic states, 2 runs (2 to 5 atoms): 32 to 44 s each on 8 vCPUs (AMD EPYC).", "rev-vdW-DF2 single point of a molecule in our DFT code, with a search for lower electronic states, 2 runs (2 to 5 atoms): 18 to 20 s each on 8 vCPUs (AMD EPYC).", "RPBE single point of a molecule in our DFT code, with a search for lower electronic states, 2 runs (2 to 5 atoms): 9 to 12 s each on 8 vCPUs (AMD EPYC).", "HSE06-D3(BJ) single point of a molecule in our DFT code, with a search for lower electronic states (2 atoms): 19 s on 8 vCPUs (AMD EPYC).", "ωB97M-V single point of a molecule in our DFT code, with a search for lower electronic states (2 atoms): 66 s on 8 vCPUs (AMD EPYC).", "ωB97M-V single point in our DFT code, with a search for lower electronic states, 2 runs (130 atoms): 57 to 63 s each on one H200.", "HSE06-D3(BJ) single point of a molecule in our DFT code, with a search for lower electronic states (31 atoms): 16 s on one H100.", "ωB97M-V single point of a molecule in our DFT code, with a search for lower electronic states (31 atoms): 42 s on one H100.", "r²SCAN+rVV10 single point of the bulk crystal in our DFT code, with a search for lower electronic states (30 atoms): 18 s on 16 vCPUs (AMD EPYC).", "rev-vdW-DF2 single point of the bulk crystal in our DFT code, with a search for lower electronic states (30 atoms): 11 s on 16 vCPUs (AMD EPYC).", "RPBE single point of the bulk crystal in our DFT code, with a search for lower electronic states (30 atoms): 10 s on 16 vCPUs (AMD EPYC).", "HSE06-D3(BJ) single point of the bulk crystal in our DFT code, with a search for lower electronic states (30 atoms): 23 s on one H200.", "ωB97M-V single point of the bulk crystal in our DFT code, with a search for lower electronic states (30 atoms): 36 s on one H200."]}